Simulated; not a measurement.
{"formula": "CsRbTc2O8", "space_group": "R-3m", "property": "orbital make-up of the electronic states", "method": {"name": "r²SCAN, with Löwdin's projections of the states", "program": "our DFT code", "known_error": "In our tests on 61 crystals, our DFT code and VASP agreed within 0.05 eV on a centre and 1 point on a share nine times in ten, but another choice of orbitals often changes a share by 10 to 60% of itself, and typically moves a centre by 0.1 eV, or by 0.3 for an early metal's d and 0.7 for a metal's p."}, "notes": ["Our DFT code projects the states on free atoms' orbitals, made orthogonal by Löwdin's method, and our own script averages over energy, so counts and shares are approximate.", "A shell's centre is the mean energy of the middle 80% of its filled states, over all its element's atoms, and its marks are the means around their 10% and 90% points. Its count includes its share of the bonds, so a formally empty shell has one too.", "What a shell has below the lowest energy that is counted, as in the 2s bands of N, O and F, is left out, so its count can be short.", "Energies are from the valence-band top, and states are counted down to −12 eV, or −17 for Cs 5p and Rb 4p. A shell may have gaps between its marks, so its centre is a mean and needn't be a level. Weight in a distant band can pull a mark far out, and the centre too.", "The shares of the highest filled and the lowest empty state are means over any states that are degenerate with them. Those within 0.3 eV can differ, since a flatter band nearby can outweigh that state.", "The rest of the states lies in shells that aren't named, such as most elements' outer s, or in no orbital, as between the atoms. Most metals' empty p shells aren't projected on, so their neighbours' counts and shares take in part of that weight.", "The empty d shell of Cs isn't projected on, so the other atoms' shares take in part of that weight.", "These states are calculated without spin–orbit coupling, which would split Cs 5p and Rb 4p.", "The remaining notes are on the crystal's structure and ground state.", "The gap in r²SCAN is typically 20 to 30% too narrow, by our tests."], "structure": {"cell": {"a": 6.15, "c": 21.736}, "sites": [["Cs", "3a", 0, 0, 0], ["Rb", "3b", 0, 0, 0.5], ["Tc", "6c", 0, 0, 0.2362], ["O", "6c", 0, 0, 0.1569], ["O", "18h", 0.1514, 0.8486, 0.2626]], "relaxed_in": "r²SCAN", "starting_structure": "a calculated one from the Alexandria database"}, "values": {"filled_shells": {"Cs 5p": {"electrons_per_atom": 6.0, "centre_eV": -5.15, "lower_mark_eV": -5.3, "upper_mark_eV": -4.1}, "Rb 4p": {"electrons_per_atom": 6.0, "centre_eV": -7.47, "lower_mark_eV": -7.5, "upper_mark_eV": -7.0}, "Tc 4d": {"electrons_per_atom": 4.2, "centre_eV": -3.81, "lower_mark_eV": -4.2, "upper_mark_eV": -3.6}, "O 2p": {"electrons_per_atom": 4.7, "centre_eV": -1.46, "lower_mark_eV": -3.9, "upper_mark_eV": -0.2}}, "shares_within_0.3_eV_of_the_valence_band_top_percent": {"O 2p": 98, "the rest": 2}, "shares_within_0.3_eV_of_the_conduction_band_bottom_percent": {"O 2p": 48, "Tc 4d": 48, "the rest": 4}, "shares_of_the_highest_filled_state_percent": {"O 2p": 98, "the rest": 2}, "shares_of_the_lowest_empty_state_percent": {"Tc 4d": 49, "O 2p": 44, "the rest": 7}}, "ground_state": {"method": "r²SCAN", "program": "our DFT code", "energy_above_hull_meV_per_atom": 19, "magnetic_order": "none"}, "notes_on_the_results": {"notes": ["The highest energy at which Cs 5p holds most of the states is −5.06 eV, and the next band begins 0.80 eV above that. The highest energy at which Rb 4p holds most of the states is −7.31 eV, and the next band begins 2.00 eV above that.", "The remaining notes are on the crystal's structure and ground state.", "The crystal's relaxation began in space group C2/m with 12 atoms in the primitive cell, and ended within 0.03 Å of the higher symmetry of space group R-3m."]}, "run_times": {"this_property": ["Our DFT code, r²SCAN single point with density of states (12 atoms, 5×5×5 k-mesh, 11×11×11 k-mesh for the density of states): 54 s on 16 vCPUs (Intel Xeon)."]}}